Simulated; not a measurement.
{"material": "amorphous SiO₂/largely crystalline HfO₂ with an oxide layer of 75% Ac and 25% Ce", "family": "dipole layers between amorphous silica and largely crystalline hafnia", "design": {"dopant": "Ac", "codopant": "Ce", "share": 25}, "added_cations_1e14_per_cm2": {"Ac": 5.44, "Ce": 1.81}, "method": "Learned potentials made this structure. NEP89 quenched the two films, and PET-MAD relaxed them, and then, with every mass set to 25 u, melted the middle of the stack at 5000 K, held it at 3200 K for 4.5 ps, cooled it to 1400 K in 9 ps and then to 100 K, and relaxed it. r²SCAN at 500 eV (PAW, Γ point, dipole correction) then relaxed it for up to 12 steps, towards 0.12 eV/Å. Atoms tagged 0 stayed where the potentials put them, and those tagged 2 moved as one body. The undoped stacks' and crystalline oxides' values were calculated beforehand in the DFT code, with the same PAW files. A threshold shift is the vacuum step of a blank, which is the same stack with a layer of HfO₂, less this stack's.", "check_against_measurements": "This method missed its check: for six elements, differences between mean shifts were 0.32 V off, where 0.25 was allowed and predicting no change gives 0.44. That supports a large change's direction, and not its size. The other quantities are unchecked. No measured shift was compared for Ac. No measured shift was compared for Ce.", "limits": "There is no silicon channel, gate metal or fixed charge, and the layer was put at the interface by hand. The potentials have no explicit long-range electrostatics. PET-MAD's energies favour large dipoles more than r²SCAN's do, so it probably exaggerates differences between layers. The slab's free faces can set its gap. The melt's height is fixed by an assumed volume for each oxide, which the added thickness mostly repeats.", "note": "This is one small glass. Its step scatters from glass to glass by 0.6 to 1.2 V, depending on the layer, so only the mean of many is a prediction. A state's shares are as the DFT code divides it among the atoms, and another division would give other shares.", "zero_of_the_shifts": "The blank only adds HfO₂ to HfO₂, which should shift nothing, yet its vacuum step lies 0.26 ± 0.05 V from that of the stack with no layer, for an unknown cause. So the zero of these shifts is unsure by about that much, and those from the blank were mostly more negative than the measured ones.", "threshold_shift_of_all_cells_V": {"mean": -0.518, "standard_error": 0.067, "cells": 126, "mean_from_the_stack_with_no_layer": -0.249}, "r2SCAN": {"vacuum_step_hafnia_less_silica_eV": -1.41, "slab_gap_eV": 1.301, "highest_filled_state_shares": {"Si": 0.02, "O": 0.92, "Hf": 0.0, "Ce": 0.0, "Ac": 0.05}, "lowest_empty_state_shares": {"Si": 0.0, "O": 0.03, "Hf": 0.0, "Ce": 0.96, "Ac": 0.0}, "threshold_shift_V": -0.069, "largest_force_left_eV_per_angstrom": 0.103, "dopants": {"Ac": {"effective_coordination_number": 5.65, "oxygen_bond_angstrom": 2.515, "share_of_its_oxygens_on_Si": 0.63, "share_of_its_oxygens_on_Hf": 0.33}, "Ce": {"effective_coordination_number": 4.62, "oxygen_bond_angstrom": 2.212, "share_of_its_oxygens_on_Si": 0.45, "share_of_its_oxygens_on_Hf": 0.55}}, "Si_O_Si_bridges": 41, "oxygens_on_one_Si": 14, "O_O_bonds": 0}, "structure_from_the_learned_potentials": {"cell_angstrom": [10.5, 10.5, 30.0], "elements": "Si O Si O O O O O O Si O O Si O O O Si O O O Si O O O Si O O O O O Si O Si Si Si Si Si Si O O O O O Si Si O O O Si O O Si O Si Si O O Si O Si O O O O Si O O O O O Si O O Hf O O O O O O O O Hf Hf O Hf O O Hf O O O O O O O O O Hf Hf Hf Hf Hf Hf Hf O Hf O O O O O Hf Hf Hf Hf O O O Hf O O O Hf O O O Hf O O O O O Hf Hf O O O O Hf O Hf O O O O O O O Ce Ac O O Ac O Ac Ac O Ac O Ce O O O Ac", "tags": "001010011000010001111111000001010000111000110110110101100110010001101110211221221112112121212112221212111221111211212211222211222212122112121221111111111111111111111", "positions_angstrom": [[4.132, 8.754, 6.119], [2.688, 8.373, 5.418], [9.837, 10.291, 13.198], [7.721, 10.191, 6.481], [10.005, 9.038, 12.226], [3.812, 10.216, 6.727], [1.936, 1.716, 6.238], [4.018, 3.611, 10.366], [3.847, 9.914, 11.52], [5.612, 3.394, 6.831], [0.353, 2.418, 8.328], [10.269, 0.332, 6.834], [8.254, 7.881, 8.655], [1.801, 2.241, 14.47], [8.756, 3.938, 8.09], [3.432, 5.638, 8.538], [9.342, 2.672, 8.921], [3.803, 6.0, 15.205], [8.565, 3.43, 12.957], [6.135, 3.317, 11.99], [4.722, 0.722, 11.821], [6.023, 5.49, 10.415], [6.627, 4.457, 14.455], [1.407, 6.411, 10.205], [0.407, 1.832, 6.789], [3.043, 1.366, 8.507], [9.001, 9.326, 8.638], [4.945, 4.82, 6.408], [0.233, 7.231, 5.739], [3.536, 7.83, 10.03], [9.237, 6.753, 6.178], [5.678, 7.919, 11.503], [8.638, 3.799, 6.463], [2.546, 6.866, 9.162], [3.883, 5.871, 6.983], [1.753, 7.31, 6.265], [9.787, 2.819, 12.052], [7.006, 3.334, 13.354], [5.059, 1.338, 10.341], [9.83, 2.774, 5.962], [2.514, 5.866, 6.087], [5.71, 3.415, 8.436], [0.292, 10.117, 14.503], [4.052, 8.313, 11.472], [7.04, 8.724, 6.261], [4.443, 5.206, 12.47], [0.471, 3.876, 12.206], [8.46, 1.379, 8.443], [5.138, 4.408, 11.27], [6.079, 0.256, 12.576], [4.424, 7.41, 7.007], [1.104, 2.722, 15.941], [5.634, 8.903, 5.457], [6.76, 6.766, 11.091], [3.266, 1.483, 14.399], [9.16, 6.843, 7.8], [8.917, 5.226, 5.75], [4.426, 2.42, 9.308], [7.952, 7.335, 10.123], [3.354, 1.25, 6.939], [6.888, 8.104, 7.783], [9.278, 2.871, 10.497], [7.098, 3.296, 6.166], [4.581, 2.198, 6.427], [8.854, 0.055, 7.593], [4.171, 2.211, 15.553], [6.9, 1.967, 14.29], [1.863, 7.658, 7.884], [1.782, 4.169, 16.138], [8.341, 10.296, 13.963], [6.806, 0.33, 14.037], [8.114, 7.74, 5.515], [9.216, 1.59, 24.528], [6.94, 1.583, 19.175], [5.64, 6.953, 18.887], [6.407, 1.587, 24.578], [9.217, 5.092, 24.526], [5.433, 8.62, 20.782], [1.477, 3.338, 22.767], [3.972, 8.588, 24.529], [0.438, 3.359, 18.921], [0.377, 6.582, 18.842], [1.516, 8.303, 18.708], [0.011, 10.336, 24.155], [10.016, 1.264, 12.484], [4.317, 3.284, 20.474], [3.967, 1.594, 24.524], [2.982, 3.46, 18.909], [7.844, 1.589, 23.055], [7.368, 1.556, 17.118], [4.008, 6.837, 22.57], [0.158, 1.568, 20.658], [9.223, 8.59, 24.529], [3.278, 8.81, 17.135], [2.89, 6.564, 18.801], [3.964, 5.092, 24.53], [6.406, 5.088, 24.58], [4.002, 3.345, 22.569], [6.855, 5.178, 19.193], [5.261, 6.838, 24.155], [6.899, 8.541, 19.41], [2.596, 5.09, 23.053], [9.509, 3.308, 20.457], [9.534, 6.781, 20.454], [4.196, 6.888, 20.383], [6.727, 3.339, 22.766], [0.014, 6.839, 24.151], [5.803, 10.228, 18.782], [0.662, 10.349, 18.893], [8.1, 5.053, 20.878], [8.136, 1.606, 20.831], [9.253, 3.337, 22.572], [1.557, 5.023, 19.4], [1.648, 1.656, 19.175], [7.844, 5.089, 23.055], [4.273, 10.353, 20.432], [9.256, 10.337, 22.571], [1.158, 5.089, 24.576], [8.178, 8.582, 20.963], [9.686, 10.258, 20.468], [1.157, 1.588, 24.582], [6.413, 8.59, 24.581], [6.73, 10.338, 22.763], [5.256, 3.339, 24.153], [0.586, 8.558, 16.94], [8.362, 10.189, 18.917], [6.732, 6.84, 22.768], [5.264, 10.337, 24.153], [1.48, 10.339, 22.767], [4.007, 10.335, 22.572], [0.132, 5.038, 20.842], [9.257, 6.84, 22.569], [8.203, 3.411, 18.845], [2.599, 8.59, 23.055], [2.593, 1.589, 23.056], [2.868, 1.623, 20.917], [2.856, 5.104, 20.955], [1.483, 6.84, 22.761], [0.186, 8.48, 20.442], [0.007, 3.337, 24.155], [3.359, 0.522, 18.725], [7.849, 8.589, 23.056], [1.164, 8.587, 24.578], [2.906, 8.653, 20.541], [6.698, 4.984, 17.124], [7.549, 6.406, 12.435], [5.337, 5.09, 20.565], [9.981, 2.668, 15.822], [3.197, 10.439, 14.82], [4.409, 10.446, 16.819], [4.191, 4.32, 16.86], [3.847, 1.682, 12.86], [1.446, 1.558, 17.02], [5.638, 6.776, 14.07], [6.057, 9.964, 15.172], [10.152, 6.733, 11.723], [2.279, 4.711, 13.494], [8.126, 6.876, 18.997], [9.786, 0.04, 16.692], [5.658, 3.242, 18.832], [7.926, 3.411, 16.377], [3.52, 7.75, 12.883], [0.874, 6.518, 13.68], [5.446, 1.534, 20.65], [1.958, 8.287, 14.913]]}, "structure_after_r2SCAN": {"cell_angstrom": [10.5, 10.5, 30.0], "elements": "Si O Si O O O O O O Si O O Si O O O Si O O O Si O O O Si O O O O O Si O Si Si Si Si Si Si O O O O O Si Si O O O Si O O Si O Si Si O O Si O Si O O O O Si O O O O O Si O O Hf O O O O O O O O Hf Hf O Hf O O Hf O O O O O O O O O Hf Hf Hf Hf Hf Hf Hf O Hf O O O O O Hf Hf Hf Hf O O O Hf O O O Hf O O O Hf O O O O O Hf Hf O O O O Hf O Hf O O O O O O O Ce Ac O O Ac O Ac Ac O Ac O Ce O O O Ac", "tags": "001010011000010001111111000001010000111000110110110101100110010001101110211221221112112121212112221212111221111211212211222211222212122112121221111111111111111111111", "positions_angstrom": [[4.132, 8.754, 6.119], [2.688, 8.373, 5.418], [9.968, 10.255, 13.038], [7.721, 10.191, 6.481], [10.088, 8.989, 12.092], [3.812, 10.216, 6.727], [1.936, 1.716, 6.238], [4.064, 3.554, 10.373], [3.963, 9.89, 11.416], [5.612, 3.394, 6.831], [0.353, 2.418, 8.328], [10.269, 0.332, 6.834], [8.254, 7.881, 8.655], [2.034, 2.239, 14.254], [8.756, 3.938, 8.09], [3.432, 5.638, 8.538], [9.342, 2.672, 8.921], [3.916, 6.088, 15.084], [8.632, 3.382, 13.012], [6.268, 3.264, 11.859], [4.907, 0.651, 11.669], [6.111, 5.423, 10.268], [6.601, 4.304, 14.422], [1.471, 6.364, 10.23], [0.407, 1.832, 6.789], [3.043, 1.366, 8.507], [9.001, 9.326, 8.638], [4.945, 4.82, 6.408], [0.233, 7.231, 5.739], [3.567, 7.857, 9.934], [9.237, 6.753, 6.178], [5.736, 7.863, 11.38], [8.638, 3.799, 6.463], [2.546, 6.866, 9.162], [3.883, 5.871, 6.983], [1.753, 7.31, 6.265], [9.82, 2.807, 12.012], [7.037, 3.241, 13.278], [5.192, 1.286, 10.194], [9.83, 2.774, 5.962], [2.514, 5.866, 6.087], [5.71, 3.415, 8.436], [0.482, 10.138, 14.302], [4.124, 8.287, 11.366], [7.04, 8.724, 6.261], [4.636, 5.208, 12.382], [0.496, 3.867, 12.133], [8.46, 1.379, 8.443], [5.252, 4.366, 11.181], [6.285, 0.125, 12.352], [4.424, 7.41, 7.007], [1.356, 2.718, 15.731], [5.634, 8.903, 5.457], [6.794, 6.684, 11.014], [3.463, 1.427, 14.218], [9.16, 6.843, 7.8], [8.917, 5.226, 5.75], [4.455, 2.399, 9.276], [7.996, 7.304, 10.106], [3.354, 1.25, 6.939], [6.888, 8.104, 7.783], [9.23, 2.912, 10.488], [7.098, 3.296, 6.166], [4.581, 2.198, 6.427], [8.854, 0.055, 7.593], [4.364, 2.075, 15.428], [6.93, 1.829, 14.122], [1.863, 7.658, 7.884], [2.041, 4.149, 15.951], [8.5, 10.245, 13.866], [6.948, 0.212, 13.844], [8.114, 7.74, 5.515], [9.546, 1.627, 24.266], [7.244, 1.618, 18.922], [5.953, 6.991, 18.628], [6.737, 1.625, 24.316], [9.547, 5.13, 24.263], [5.755, 8.662, 20.527], [1.807, 3.376, 22.504], [4.302, 8.626, 24.267], [0.738, 3.398, 18.677], [0.682, 6.604, 18.598], [1.797, 8.35, 18.444], [0.341, 10.374, 23.892], [10.077, 1.238, 12.335], [4.628, 3.329, 20.202], [4.297, 1.632, 24.262], [3.29, 3.484, 18.656], [8.174, 1.627, 22.793], [7.656, 1.606, 16.859], [4.338, 6.875, 22.307], [0.464, 1.616, 20.424], [9.553, 8.628, 24.266], [3.402, 8.84, 17.006], [3.202, 6.585, 18.564], [4.294, 5.13, 24.267], [6.736, 5.125, 24.317], [4.332, 3.383, 22.307], [7.172, 5.225, 18.956], [5.591, 6.876, 23.893], [7.202, 8.588, 19.16], [2.926, 5.128, 22.791], [9.823, 3.353, 20.197], [9.86, 6.824, 20.192], [4.503, 6.922, 20.112], [7.057, 3.377, 22.503], [0.344, 6.876, 23.888], [6.078, 10.258, 18.497], [0.961, 10.384, 18.687], [8.418, 5.088, 20.619], [8.442, 1.661, 20.579], [9.583, 3.375, 22.309], [1.868, 5.057, 19.144], [1.937, 1.694, 18.935], [8.174, 5.127, 22.792], [4.578, 10.384, 20.172], [9.586, 10.375, 22.309], [1.488, 5.127, 24.314], [8.49, 8.628, 20.708], [9.999, 10.295, 20.222], [1.487, 1.625, 24.32], [6.743, 8.628, 24.318], [7.06, 10.376, 22.501], [5.586, 3.377, 23.89], [0.723, 8.557, 16.786], [8.632, 10.262, 18.695], [7.062, 6.878, 22.506], [5.594, 10.375, 23.891], [1.81, 10.377, 22.504], [4.337, 10.373, 22.31], [0.452, 5.075, 20.597], [9.587, 6.878, 22.306], [8.516, 3.44, 18.578], [2.929, 8.628, 22.793], [2.923, 1.627, 22.793], [3.184, 1.657, 20.664], [3.18, 5.125, 20.698], [1.813, 6.878, 22.499], [0.495, 8.514, 20.221], [0.337, 3.375, 23.893], [3.648, 0.567, 18.481], [8.179, 8.627, 22.794], [1.494, 8.625, 24.316], [3.224, 8.695, 20.323], [7.112, 5.093, 16.878], [7.551, 6.302, 12.37], [5.656, 5.134, 20.316], [10.226, 2.682, 15.614], [3.386, 10.378, 14.628], [4.598, 10.446, 16.587], [4.474, 4.336, 16.564], [4.1, 1.639, 12.723], [1.686, 1.549, 16.804], [5.75, 6.894, 13.976], [6.185, 9.782, 14.934], [10.128, 6.62, 11.682], [2.412, 4.746, 13.269], [8.44, 6.931, 18.747], [9.998, 0.081, 16.473], [5.98, 3.31, 18.571], [8.203, 3.482, 16.135], [3.591, 7.702, 12.758], [0.893, 6.449, 13.627], [5.756, 1.57, 20.374], [2.055, 8.218, 14.731]]}, "run_times": ["melt and quench of 2 cells with the learned potential PET-MAD, 64 runs (165 atoms): 2,107 to 7,137 s each on 4 vCPUs (AMD EPYC, Intel Xeon).", "r²SCAN relaxation, 128 runs (165 atoms): 450 to 18,720 s each on 16 vCPUs (AMD EPYC, Intel Xeon).", "HSE06 single point, 4 runs (165 atoms): 809 to 3,202 s each on 16 vCPUs (AMD EPYC, Intel Xeon)."]}